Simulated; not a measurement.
{"formula": "ScFe4Zn8", "space_group": "I4/mmm", "property": "electric field gradients and quadrupole couplings", "method": {"name": "r²SCAN", "program": "dft", "known_error": "In our tests on 74 crystals, none a known magnet or with a U, 83 quadrupole couplings lay typically 10% from the measured ones, but small ones can be far off, and in four salts with nearly degenerate d orbitals Fe's Mössbauer splittings were mostly 1.6 to 3 times too large."}, "notes": ["The gradients are for atoms at rest. Vzz is the tensor's principal value of largest size. A coupling is the size of eQVzz/h, for the isotope's tabulated quadrupole moment Q (Stone, IAEA, INDC(NDS)-0833, 2021). A site's number counts its element's sites in the structure's order.", "The gradients are those of the magnetic state, whose order, uneven filling of the orbitals or slight distortion can give a site a gradient or an asymmetry that the structure's symmetry forbids. Where it makes a site's atoms differ, the largest is given. An NQR line leaves out the hyperfine field of that order, which would split it.", "The remaining notes are on the crystal's structure and ground state.", "r²SCAN puts the magnetic metals Cr, Fe and Co too low in energy beside many of their compounds, so one that has been made can seem unstable, most of all where that element is among its competing phases.", "r²SCAN can give a metal moments that are too large, or that the real one lacks, and can choose the wrong order."], "caution": "Some of these results are doubtful; see the notes after them.", "structure": {"cell": {"a": 8.591, "c": 5.013}, "sites": [["Sc", "2a", 0, 0, 0], ["Fe", "8f", 0.25, 0.25, 0.25], ["Zn", "8i", 0.3368, 0, 0], ["Zn", "8j", 0.2783, 0.5, 0]], "relaxed_in": "r²SCAN", "starting_structure": "a calculated one from the Alexandria database"}, "values": {"sites": {"Sc": {"Vzz_1e21_V_per_m2": 3.13, "asymmetry": 0.0, "Vzz_axis": "along c", "isotope": "45Sc", "quadrupole_coupling_size_MHz": 16.7, "highest_NQR_line_MHz": 3.57}, "Fe": {"Vzz_1e21_V_per_m2": -8.7, "asymmetry": 0.35}, "Zn1": {"Vzz_1e21_V_per_m2": -6.14, "asymmetry": 0.38, "isotope": "67Zn", "quadrupole_coupling_size_MHz": 18.1, "highest_NQR_line_MHz": 5.29}, "Zn2": {"Vzz_1e21_V_per_m2": -6.97, "asymmetry": 0.57, "isotope": "67Zn", "quadrupole_coupling_size_MHz": 20.6, "highest_NQR_line_MHz": 5.84}}}, "ground_state": {"method": "r²SCAN", "program": "dft", "energy_above_hull_meV_per_atom": 94, "magnetic_order": "antiferromagnetic"}, "notes_on_the_results": {"notes": ["At Fe, Zn1 and Zn2, a coarser mesh of k-points may change the gradient by up to a quarter, or by 0.04 × 10²¹ V/m² where it is small."]}, "run_times": {"this_property": ["r²SCAN single point with electric field gradients, 2 runs (13 atoms, spin-polarised): 56 s (500 k-points) and 2.3 min (1,215 k-points) on 16 vCPUs (Intel Xeon)."]}}